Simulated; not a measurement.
{"formula": "KFe(HPO3)2", "space_group": "P6_3mc", "property": "orbital make-up of the electronic states", "method": {"name": "r²SCAN+U (U = 2.5 eV on Fe), with Löwdin's projections of the states", "program": "our DFT code", "known_error": "In our tests on eleven compounds of Cr to Ni, VASP's U, which acts on other orbitals than our DFT code's, gave the d states 1 to 9 points more of the valence edge, in one made the lowest empty state another band's, and moved the d states' centre up by up to 0.4 eV and the anion's p down by up to 0.6 in the five where those were compared, while another choice of orbitals often changes a share by 10 to 60% of itself."}, "notes": ["Our DFT code projects the states on free atoms' orbitals, made orthogonal by Löwdin's method, and our own script averages over energy, so counts and shares are approximate.", "A shell's centre is the mean energy of the middle 80% of its filled states, over all its element's atoms, and its marks are the means around their 10% and 90% points. Its count includes its share of the bonds, so a formally empty shell has one too.", "What a shell has below the lowest energy that is counted, as in the 2s bands of N, O and F, is left out, so its count can be short.", "Energies are from the valence-band top, and states are counted down to −12 eV, or −17 for K 3p. A shell may have gaps between its marks, so its centre is a mean and needn't be a level. Weight in a distant band can pull a mark far out, and the centre too.", "The U lowers the filled states of the shell that it acts on and raises the empty ones, so these figures depend on its size.", "The shares of the highest filled and the lowest empty state are means over any states that are degenerate with them. Those within 0.3 eV can differ, since a flatter band nearby can outweigh that state.", "The rest of the states lies in shells that aren't named, such as most elements' outer s, or in no orbital, as between the atoms. Most metals' empty p shells aren't projected on, so their neighbours' counts and shares take in part of that weight.", "The remaining notes are on the crystal's structure and ground state.", "In our tests on oxides, the gap in r²SCAN with a U missed measured ones by 0.5 eV on average, and was about as often too wide as too narrow.", "r²SCAN+U can choose the wrong magnetic order, or give one to a crystal that really has none."], "values": {"filled_shells": {"K 3p": {"electrons_per_atom": 6.0, "centre_eV": -11.39, "lower_mark_eV": -11.4, "upper_mark_eV": -11.4}, "Fe 3d": {"electrons_per_atom": 5.6, "centre_eV": -5.92, "lower_mark_eV": -7.7, "upper_mark_eV": -2.1}, "H 1s": {"electrons_per_atom": 1.0, "centre_eV": -3.96, "lower_mark_eV": -8.5, "upper_mark_eV": -0.8}, "P 3p": {"electrons_per_atom": 1.5, "centre_eV": -5.35, "lower_mark_eV": -7.4, "upper_mark_eV": -2.6}, "O 2p": {"electrons_per_atom": 5.1, "centre_eV": -2.79, "lower_mark_eV": -6.6, "upper_mark_eV": -0.7}}, "shares_within_0.3_eV_of_the_valence_band_top_percent": {"O 2p": 98, "the rest": 1}, "shares_within_0.3_eV_of_the_conduction_band_bottom_percent": {"Fe 3d": 91, "O 2p": 7, "P 3p": 1, "the rest": 1}, "shares_of_the_highest_filled_state_percent": {"O 2p": 99}, "shares_of_the_lowest_empty_state_percent": {"Fe 3d": 93, "O 2p": 4, "P 3p": 1, "the rest": 2}}, "structure": {"cell": {"a": 5.342, "c": 12.21}, "sites": [["K", "2b", "1/3", "2/3", 0], ["Fe", "2b", "1/3", "2/3", 0.296], ["H", "2a", 0, 0, 0.2399], ["H", "2b", "1/3", "2/3", 0.5515], ["P", "2a", 0, 0, 0.3537], ["P", "2b", "1/3", "2/3", 0.6657], ["O", "6c", 0.1572, 0.8428, 0.3937], ["O", "6c", 0.4921, 0.5079, 0.6987]], "relaxed_in": "r²SCAN+U (U = 2.5 eV on Fe)", "starting_structure": "a calculated one from the Materials Cloud three-dimensional crystals database, as copied in the data set Massive Atomic Diversity"}, "ground_state": {"method": "r²SCAN+U", "program": "our DFT code", "energy_above_hull_meV_per_atom": 34, "magnetic_order": "antiferromagnetic"}, "notes_on_the_results": {"notes": ["The highest energy at which K 3p holds most of the states is −11.32 eV, and the next band begins 2.05 eV above that."]}, "run_times": {"this_property": ["Our DFT code, r²SCAN+U single point with density of states (48 atoms, 45 k-points, 330-point k-mesh for the density of states, spin-polarised): 3.4 min on 16 vCPUs (AMD EPYC)."]}}